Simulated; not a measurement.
{"subject": "A step of wet etching: the Si–C bond of Si(OH)₂F–CH₂SiH₃, attacked in water by two HF, with 3 further water molecules", "context": "The cluster is a free molecule that stands for one site of SiC or SiCO, with no lattice to hold it. The etchant is met in concentrated HF. Clusters and etchants are crossed systematically, so this needn't be a workable etch, and one step's rate isn't a film's etch rate.", "cluster_smiles": "O[Si:1](O)(F)[CH2:2][SiH3]", "etchant_smiles": "[FH:3].F", "numbered_atoms": "1 is the centre, 2 leaves it, and 3 or an atom like it attacks. Protons on N, O, S and halogens are free to move, so the names are of the starting forms.", "total_charge": 0, "method": {"search": "A learned potential (OrbMol-v2), with a correction for the solvent that we fitted to DFT, searched at random for the complexes, intermediates and saddles, with protons passing directly or by way of the other molecules. It kept only paths on which the named etchant breaks the named bond, though a water may bind the centre too, and which leave the cluster's other bonds whole. So an attack by another of the molecules, on another bond or on a capping group may be faster. Most of that search ran on a quicker network that we taught to copy the potential, which then refined the lowest. All structures are closed shells, so no path by way of radicals, or of the solid's own electrons and holes, was searched.", "structures_and_vibrations": "B3LYP-D4 in PySCF, in a C-PCM continuum of water with SMD's radii (but at least 2 Å for metals), then converged the lowest candidates, followed each saddle downhill to both its ends by relaxations in short steps, and gave the vibrations, by differences of its forces. Its basis is def2-SVP on H to F, and def2-TZVP on heavier atoms without the main groups' f functions, with diffuse functions on N, chalcogens and halogens. Every structure, vibration and energy here is from DFT or beyond. ", "energies": "Final energies are single points by PySCF, in the def2-TZVPD basis with density fitting, in SMD's continuum of water at 25 °C, with SMD18's radii for Br and I and at least 2 Å for each metal. Elements past Kr have def2's scalar-relativistic core potentials, and there is no other relativity, no spin–orbit coupling and no counterpoise correction. The second continuum is C-PCM, with 1.2 times the van der Waals radii (1.32 Å for H, and at least 2.4 Å for metals) and no surface tensions. The values in a vacuum are on the same structures. There most ions with two or more negative charges don't bind their last electrons, which only the basis holds in. CCSD(T) is a composite estimate of its basis limit in a vacuum, with ωB97M-V's solvation energy added: Hartree–Fock in quadruple zeta, MP2's correlation extrapolated from triple and quadruple zeta (both by PySCF), and Psi4's DLPNO-CCSD(T) less its local MP2 in triple zeta, with its normal cut-offs, but for a tight one on pairs and looser ones on triples. The bases are jun-cc-pV(n+d)Z for H, B to F and Al to Cl, cc-pwCVnZ for the d block, and aug-cc-pwCVnZ less its highest diffuse shell for the heavier p block, with core potentials from Cu on. The d block's outer cores and the heavier p block's d shells are correlated, and other cores are frozen. On 14 small reactions of ours, the local approximation was 0.014 eV (0.6% of their mean size) from canonical CCSD(T) on average, and at most 0.04 eV (3%), and bound every complex a little too weakly.", "charges_and_bond_orders": "Charges, Wiberg's bond orders (both in intrinsic atomic orbitals) and frontier levels are ωB97M-V's in SMD. Atoms are numbered by their lines in that point's own structure, and angles are in degrees.", "free_energies": "A free energy adds to each method's energy the zero-point and thermal terms of a rigid rotor and harmonic oscillator, with Grimme's free-rotor entropy for soft modes, at 1 mol/L. Each state is the lowest arrangement that was found for it, with no symmetry number or entropy of conformers, so values are for one bond. Changes of conformer and of hydrogen bonds, the moves of protons away from an intermediate's centre or within the reactants' and products' complexes, and a metal's uptake of water are all taken to be fast.", "barriers_and_rates": "The barrier is the largest rise in free energy along the path, from the separate reactants, their complex, or any intermediate that is reached before that rise's top. B3LYP-D4, with estimated thermal terms, judges which minima off the path are so reached. But where such a minimum seemed deep enough to raise the barrier, and its way in lay within about 30 kJ/mol of that top, ωB97M-V at 25 °C settles it for all methods. Every method's barrier is along the path that is lowest by ωB97M-V, which needn't be its own lowest. Rates are Eyring's, with no tunnelling or recrossing. The continuum is that of pure water at 25 °C at every temperature, which is a rough stand-in for a hot or concentrated bath, and its own entropy is counted in the energy. Bringing molecules together costs a gas's entropy here, so a barrier from the separate reactants probably grows too fast with temperature, by roughly 15 kJ/mol in 100 K, and these rates give no reliable activation energy."}, "known_errors": "These calculations missed their check against measurements, in every method. On 31 measured rates of molecules in water, ωB97M-V's barriers are 13 kJ/mol (17%) off on average, which is over a hundredfold in rate. It orders 49 of 53 clearly different pairs of molecules' rates rightly, but its differences are about as far off as the measured ones are large. Against 19 etch rates of Si, Ge and their compounds, each taken as one site's barrier, it's 27 kJ/mol (30%) off, and orders only 16 of 21 clear pairs rightly, so it doesn't predict selectivities. Its 22 activation energies are 30 kJ/mol (51%) too low on average. No molecule tested an oxidation, fluoride's attack on Si, or any bond of Si or Ge but Si–O, and nothing tested HfO₂, ZrO₂, a low-k film or any III–V compound but AlN. In our own tests, three new searches in place of the one, with an earlier and less thorough way of following them up, moved 102 barriers by 4 kJ/mol (6%) on average, 13 of them by over 10, and by at most 26. Converging and vibrating the structures again in a triple-zeta basis on every atom moved 21 smaller cases' barriers by 1.2 kJ/mol (1.4%) on average, and by at most 4. The forces leave out the grid's response. Adding it, on a finer grid, moved 34 structures' free energies by 0.3 kJ/mol on average (0.4% of a typical barrier), and by at most 3.", "separate_reactants": {"about": "The zero of every level is the cluster alone at 1 mol/L, and the etchant together with its waters at 1 mol/L, each in the continuum. That leaves out the coming together of HF and HF from a dilute bath, whose free energy is +4 kJ/mol by ωB97M-V at 1 mol/L, from three waters round each.", "cluster": {"centre": "Si2", "centre's_charge": 1.91, "centre's_neighbours": [{"atoms": "Si2–C5", "group": "CH₂(Si), which leaves", "length_ang": 1.829, "bond_order": 0.81, "charge": -1.15}, {"atoms": "Si2–O1", "group": "OH", "length_ang": 1.635, "bond_order": 0.77, "charge": -0.91, "hydrogen_bonds_accepted": 0, "angle_from_the_leaving_atom": 110}, {"atoms": "Si2–O3", "group": "OH", "length_ang": 1.635, "bond_order": 0.77, "charge": -0.91, "hydrogen_bonds_accepted": 0, "angle_from_the_leaving_atom": 109}, {"atoms": "Si2–F4", "group": "F", "length_ang": 1.624, "bond_order": 0.62, "charge": -0.59, "hydrogen_bonds_accepted": 0, "angle_from_the_leaving_atom": 110}], "highest_filled_eV": -11.272, "lowest_empty_eV": 0.721}, "etchant_with_its_waters": {"molecules": "2 HF + 3 H₂O", "highest_filled_eV": -11.835}}, "mechanism": "associative: the centre takes a new group, and the bond breaks afterwards", "lowest_path_found": [{"point": "the reactants' complex", "molecules": "Si₂CH₇O₂F + 2 HF + 3 H₂O", "free_energy_at_25_C_kJ_per_mol": {"ωB97M-V": 23.3, "PBE0-D3(BJ)": 17.7, "r²SCAN-D4": 17.4, "LC-ωPBE-D3(BJ)": 23.7, "ωB97M-V in C-PCM": 26.7}, "energy_without_thermal_terms_by_ωB97M-V_kJ_per_mol": -38.3, "centre": "Si2", "centre's_charge": 1.9, "centre's_neighbours": [{"atoms": "Si2–C5", "group": "CH₂(Si), which leaves", "length_ang": 1.834, "bond_order": 0.8, "charge": -1.14}, {"atoms": "Si2–O1", "group": "OH", "length_ang": 1.639, "bond_order": 0.75, "charge": -0.89, "hydrogen_bonds_accepted": 1, "angle_from_the_leaving_atom": 111}, {"atoms": "Si2–O3", "group": "OH", "length_ang": 1.626, "bond_order": 0.8, "charge": -0.93, "hydrogen_bonds_accepted": 0, "angle_from_the_leaving_atom": 110}, {"atoms": "Si2–F4", "group": "F", "length_ang": 1.627, "bond_order": 0.62, "charge": -0.59, "hydrogen_bonds_accepted": 0, "angle_from_the_leaving_atom": 110}]}, {"point": "saddle 1", "what": "Between the two ends of its descents, Si2–F8 forms.", "unstable_mode_per_cm": "154i", "that_mode_mostly_changes": ["Si2–F8"], "free_energy_at_25_C_kJ_per_mol": {"ωB97M-V": 52.5, "PBE0-D3(BJ)": 56.6, "r²SCAN-D4": 46.3, "LC-ωPBE-D3(BJ)": 59.1, "ωB97M-V in C-PCM": 61.7}, "energy_without_thermal_terms_by_ωB97M-V_kJ_per_mol": -17.6, "centre": "Si2", "centre's_charge": 1.88, "centre's_neighbours": [{"atoms": "Si2–C5", "group": "CH₂(Si), which leaves", "length_ang": 1.847, "bond_order": 0.78, "charge": -1.13}, {"atoms": "Si2–O1", "group": "OH", "length_ang": 1.671, "bond_order": 0.69, "charge": -0.85, "hydrogen_bonds_accepted": 1, "angle_from_the_leaving_atom": 117}, {"atoms": "Si2–O3", "group": "OH", "length_ang": 1.646, "bond_order": 0.76, "charge": -0.9, "hydrogen_bonds_accepted": 0, "angle_from_the_leaving_atom": 120}, {"atoms": "Si2–F4", "group": "F", "length_ang": 1.652, "bond_order": 0.57, "charge": -0.62, "hydrogen_bonds_accepted": 0, "angle_from_the_leaving_atom": 101}, {"atoms": "Si2–F8", "group": "F", "length_ang": 2.294, "bond_order": 0.17, "charge": -0.6, "hydrogen_bonds_accepted": 2, "angle_from_the_leaving_atom": 84}]}, {"point": "intermediate 1", "what": "an adduct", "molecules": "Si₂CH₇O₂F₂⁻ + HF + H₃O⁺ + 2 H₂O", "free_energy_at_25_C_kJ_per_mol": {"ωB97M-V": 33.3, "PBE0-D3(BJ)": 33.8, "r²SCAN-D4": 23.4, "LC-ωPBE-D3(BJ)": 35.9, "ωB97M-V in C-PCM": 39.4}, "energy_without_thermal_terms_by_ωB97M-V_kJ_per_mol": -38.9, "centre": "Si2", "centre's_charge": 1.87, "centre's_neighbours": [{"atoms": "Si2–C5", "group": "CH₂(Si), which leaves", "length_ang": 1.869, "bond_order": 0.75, "charge": -1.12}, {"atoms": "Si2–O1", "group": "OH", "length_ang": 1.709, "bond_order": 0.64, "charge": -0.84, "hydrogen_bonds_accepted": 1, "angle_from_the_leaving_atom": 120}, {"atoms": "Si2–O3", "group": "OH", "length_ang": 1.693, "bond_order": 0.68, "charge": -0.85, "hydrogen_bonds_accepted": 1, "angle_from_the_leaving_atom": 123}, {"atoms": "Si2–F4", "group": "F", "length_ang": 1.734, "bond_order": 0.48, "charge": -0.66, "hydrogen_bonds_accepted": 0, "angle_from_the_leaving_atom": 94}, {"atoms": "Si2–F7", "group": "F", "length_ang": 1.74, "bond_order": 0.45, "charge": -0.63, "hydrogen_bonds_accepted": 1, "angle_from_the_leaving_atom": 92}], "imaginary_modes_counted_as_real_per_cm": ["10i"]}, {"point": "saddle 2", "what": "Between the two ends of its descents, Si2–F8 forms, H13 moves from O9 to O3, H23 moves from O11 to O1 and H25 moves from F8 to O11.", "unstable_mode_per_cm": "209i", "that_mode_mostly_changes": ["O11–H25", "Si2–F8", "F8–H25"], "free_energy_at_25_C_kJ_per_mol": {"ωB97M-V": 98.7, "PBE0-D3(BJ)": 109.5, "r²SCAN-D4": 94.2, "LC-ωPBE-D3(BJ)": 106.5, "ωB97M-V in C-PCM": 105.5}, "energy_without_thermal_terms_by_ωB97M-V_kJ_per_mol": 24.9, "centre": "Si2", "centre's_charge": 1.85, "centre's_neighbours": [{"atoms": "Si2–C5", "group": "CH₂(Si), which leaves", "length_ang": 1.901, "bond_order": 0.73, "charge": -1.1}, {"atoms": "Si2–O1", "group": "OH", "length_ang": 1.759, "bond_order": 0.57, "charge": -0.86, "hydrogen_bonds_accepted": 2, "angle_from_the_leaving_atom": 92}, {"atoms": "Si2–O3", "group": "OH₂", "length_ang": 1.831, "bond_order": 0.44, "charge": -0.7, "hydrogen_bonds_accepted": 0, "angle_from_the_leaving_atom": 100}, {"atoms": "Si2–F4", "group": "F", "length_ang": 1.694, "bond_order": 0.52, "charge": -0.64, "hydrogen_bonds_accepted": 0, "angle_from_the_leaving_atom": 92}, {"atoms": "Si2–F7", "group": "F", "length_ang": 1.69, "bond_order": 0.55, "charge": -0.63, "hydrogen_bonds_accepted": 0, "angle_from_the_leaving_atom": 166}, {"atoms": "Si2–F8", "group": "FH", "length_ang": 2.165, "bond_order": 0.22, "charge": -0.53, "hydrogen_bonds_accepted": 0, "angle_from_the_leaving_atom": 85}], "other_changing_bonds": [{"atoms": "O3–H13", "length_ang": 1.041, "bond_order": 0.61}, {"atoms": "F8–H25", "length_ang": 1.102, "bond_order": 0.45}, {"atoms": "O9–H13", "length_ang": 1.484, "bond_order": 0.21}, {"atoms": "O11–H25", "length_ang": 1.259, "bond_order": 0.37}]}, {"point": "intermediate 2", "what": "an adduct", "molecules": "Si₂CH₉O₂F₃ + 3 H₂O", "free_energy_at_25_C_kJ_per_mol": {"ωB97M-V": 17.4, "PBE0-D3(BJ)": 37.2, "r²SCAN-D4": 22.6, "LC-ωPBE-D3(BJ)": 30.1, "ωB97M-V in C-PCM": 24.3}, "energy_without_thermal_terms_by_ωB97M-V_kJ_per_mol": -55.9, "centre": "Si2", "centre's_charge": 1.87, "centre's_neighbours": [{"atoms": "Si2–C5", "group": "CH₂(Si), which leaves", "length_ang": 1.899, "bond_order": 0.71, "charge": -1.11}, {"atoms": "Si2–O1", "group": "OH₂", "length_ang": 1.998, "bond_order": 0.36, "charge": -0.69, "hydrogen_bonds_accepted": 0, "angle_from_the_leaving_atom": 177}, {"atoms": "Si2–O3", "group": "OH₂", "length_ang": 1.911, "bond_order": 0.39, "charge": -0.71, "hydrogen_bonds_accepted": 0, "angle_from_the_leaving_atom": 92}, {"atoms": "Si2–F4", "group": "F", "length_ang": 1.686, "bond_order": 0.53, "charge": -0.64, "hydrogen_bonds_accepted": 0, "angle_from_the_leaving_atom": 97}, {"atoms": "Si2–F7", "group": "F", "length_ang": 1.69, "bond_order": 0.52, "charge": -0.64, "hydrogen_bonds_accepted": 0, "angle_from_the_leaving_atom": 96}, {"atoms": "Si2–F8", "group": "F", "length_ang": 1.698, "bond_order": 0.5, "charge": -0.64, "hydrogen_bonds_accepted": 0, "angle_from_the_leaving_atom": 99}]}, {"point": "saddle 3", "what": "Between the two ends of its descents, Si2–C5 breaks and H21 moves from O3 to C5.", "unstable_mode_per_cm": "1366i", "that_mode_mostly_changes": ["C5–H21", "O3–H21"], "free_energy_at_25_C_kJ_per_mol": {"ωB97M-V": 137.6, "PBE0-D3(BJ)": 143.8, "r²SCAN-D4": 123.0, "LC-ωPBE-D3(BJ)": 144.7, "ωB97M-V in C-PCM": 143.5}, "energy_without_thermal_terms_by_ωB97M-V_kJ_per_mol": 71.7, "centre": "Si2", "centre's_charge": 1.94, "centre's_neighbours": [{"atoms": "Si2–C5", "group": "CH₂(Si), which leaves", "length_ang": 2.178, "bond_order": 0.37, "charge": -1.12}, {"atoms": "Si2–O1", "group": "OH₂", "length_ang": 1.793, "bond_order": 0.48, "charge": -0.7, "hydrogen_bonds_accepted": 0, "angle_from_the_leaving_atom": 95}, {"atoms": "Si2–O3", "group": "OH₂", "length_ang": 1.825, "bond_order": 0.46, "charge": -0.81, "hydrogen_bonds_accepted": 0, "angle_from_the_leaving_atom": 79}, {"atoms": "Si2–F4", "group": "F", "length_ang": 1.686, "bond_order": 0.53, "charge": -0.6, "hydrogen_bonds_accepted": 1, "angle_from_the_leaving_atom": 172}, {"atoms": "Si2–F7", "group": "F", "length_ang": 1.672, "bond_order": 0.53, "charge": -0.63, "hydrogen_bonds_accepted": 0, "angle_from_the_leaving_atom": 88}, {"atoms": "Si2–F8", "group": "F", "length_ang": 1.666, "bond_order": 0.53, "charge": -0.63, "hydrogen_bonds_accepted": 0, "angle_from_the_leaving_atom": 88}], "other_changing_bonds": [{"atoms": "O3–H21", "length_ang": 1.256, "bond_order": 0.36}, {"atoms": "C5–H21", "length_ang": 1.36, "bond_order": 0.38}]}, {"point": "the products' complex", "molecules": "SiH₂O₂F₃⁻ + SiCH₆ + H₃O⁺ + 2 H₂O", "free_energy_at_25_C_kJ_per_mol": {"ωB97M-V": -76.6, "PBE0-D3(BJ)": -67.4, "r²SCAN-D4": -84.8, "LC-ωPBE-D3(BJ)": -68.9, "ωB97M-V in C-PCM": -67.1}, "energy_without_thermal_terms_by_ωB97M-V_kJ_per_mol": -148.2, "centre": "Si2", "centre's_charge": 2.01, "centre's_neighbours": [{"atoms": "Si2–C5", "group": "CH₃(Si), which leaves", "length_ang": 4.176, "bond_order": 0, "charge": -0.88}, {"atoms": "Si2–O1", "group": "OH", "length_ang": 1.678, "bond_order": 0.67, "charge": -0.88, "hydrogen_bonds_accepted": 1}, {"atoms": "Si2–O3", "group": "OH", "length_ang": 1.678, "bond_order": 0.67, "charge": -0.87, "hydrogen_bonds_accepted": 1}, {"atoms": "Si2–F4", "group": "F", "length_ang": 1.712, "bond_order": 0.5, "charge": -0.66, "hydrogen_bonds_accepted": 0}, {"atoms": "Si2–F7", "group": "F", "length_ang": 1.687, "bond_order": 0.51, "charge": -0.65, "hydrogen_bonds_accepted": 0}, {"atoms": "Si2–F8", "group": "F", "length_ang": 1.64, "bond_order": 0.59, "charge": -0.6, "hydrogen_bonds_accepted": 0}]}], "barrier": {"at_25_C_kJ_per_mol": {"ωB97M-V": 137.6, "PBE0-D3(BJ)": 143.8, "r²SCAN-D4": 123.0, "LC-ωPBE-D3(BJ)": 144.7, "ωB97M-V in C-PCM": 143.5}, "range_over_the_methods_kJ_per_mol": 21.7, "that_range_as_percent_of_ωB97M-V's_barrier": 16, "by_ωB97M-V_it_runs": "from the separate reactants to saddle 3", "its_parts_by_ωB97M-V_kJ_per_mol": {"energy_in_a_vacuum": 66.0, "the_continuum": 5.7, "zero_point_energy": 7.6, "thermal_enthalpy": -1.5, "minus_T_times_entropy": 59.7}, "the_same_rise_by_the_structures'_B3LYP-D4_kJ_per_mol": 173.7}, "rates": [{"celsius": 25, "barrier_by_ωB97M-V_kJ_per_mol": 137.6, "log10_of_the_rate_per_second_with_1_mol_per_L_of_etchant_with_its_parts_together": {"ωB97M-V": -11.3, "PBE0-D3(BJ)": -12.4, "r²SCAN-D4": -8.8, "LC-ωPBE-D3(BJ)": -12.6, "ωB97M-V in C-PCM": -12.4}}, {"celsius": 80, "barrier_by_ωB97M-V_kJ_per_mol": 148.7, "log10_of_the_rate_per_second_with_1_mol_per_L_of_etchant_with_its_parts_together": {"ωB97M-V": -9.1, "PBE0-D3(BJ)": -10.1, "r²SCAN-D4": -7.0, "LC-ωPBE-D3(BJ)": -10.2, "ωB97M-V in C-PCM": -10.0}}], "another_path": {"mechanism": "associative: the centre takes a new group, and the bond breaks afterwards", "points": ["the reactants' complex", "saddle 1", "intermediate 1", {"point": "saddle 4", "what": "Between the two ends of its descents, Si2–C5 breaks, H13 moves from F8 to C5 and H22 moves from O9 to F8.", "unstable_mode_per_cm": "1000i", "that_mode_mostly_changes": ["F8–H13", "C5–H13"], "free_energy_at_25_C_kJ_per_mol": {"ωB97M-V": 153.0, "PBE0-D3(BJ)": 152.0, "r²SCAN-D4": 134.3, "LC-ωPBE-D3(BJ)": 156.2, "ωB97M-V in C-PCM": 165.2}, "energy_without_thermal_terms_by_ωB97M-V_kJ_per_mol": 81.8, "centre": "Si2", "centre's_charge": 1.92, "centre's_neighbours": [{"atoms": "Si2–C5", "group": "CH₃(Si), which leaves", "length_ang": 1.996, "bond_order": 0.5, "charge": -1.11}, {"atoms": "Si2–O1", "group": "OH", "length_ang": 1.681, "bond_order": 0.7, "charge": -0.86, "hydrogen_bonds_accepted": 1, "angle_from_the_leaving_atom": 130}, {"atoms": "Si2–O3", "group": "OH", "length_ang": 1.663, "bond_order": 0.73, "charge": -0.91, "hydrogen_bonds_accepted": 0, "angle_from_the_leaving_atom": 111}, {"atoms": "Si2–F4", "group": "F", "length_ang": 1.712, "bond_order": 0.47, "charge": -0.62, "hydrogen_bonds_accepted": 1, "angle_from_the_leaving_atom": 89}, {"atoms": "Si2–F7", "group": "F", "length_ang": 1.71, "bond_order": 0.5, "charge": -0.65, "hydrogen_bonds_accepted": 0, "angle_from_the_leaving_atom": 89}], "other_changing_bonds": [{"atoms": "C5–H13", "length_ang": 1.35, "bond_order": 0.44}, {"atoms": "F8–H13", "length_ang": 1.225, "bond_order": 0.33}, {"atoms": "F8–H22", "length_ang": 1.502, "bond_order": 0.16}]}, "the products' complex"], "barrier_at_25_C_kJ_per_mol": {"ωB97M-V": 153.0, "PBE0-D3(BJ)": 152.0, "r²SCAN-D4": 134.3, "LC-ωPBE-D3(BJ)": 156.2, "ωB97M-V in C-PCM": 165.2}}, "other_minima": [{"point": "intermediate 3", "what": "an adduct", "molecules": "Si₂CH₈O₂F₂ + HF + 3 H₂O", "free_energy_at_25_C_kJ_per_mol": {"ωB97M-V": 22.7, "PBE0-D3(BJ)": 27.7, "r²SCAN-D4": 21.0, "LC-ωPBE-D3(BJ)": 28.4, "ωB97M-V in C-PCM": 25.6}, "energy_without_thermal_terms_by_ωB97M-V_kJ_per_mol": -49.3, "centre": "Si2", "centre's_charge": 1.89, "centre's_neighbours": [{"atoms": "Si2–C5", "group": "CH₂(Si), which leaves", "length_ang": 1.858, "bond_order": 0.77, "charge": -1.13}, {"atoms": "Si2–O1", "group": "OH", "length_ang": 1.675, "bond_order": 0.71, "charge": -0.86, "hydrogen_bonds_accepted": 1, "angle_from_the_leaving_atom": 123}, {"atoms": "Si2–O3", "group": "OH₂", "length_ang": 1.923, "bond_order": 0.38, "charge": -0.72, "hydrogen_bonds_accepted": 0, "angle_from_the_leaving_atom": 89}, {"atoms": "Si2–F4", "group": "F", "length_ang": 1.642, "bond_order": 0.59, "charge": -0.6, "hydrogen_bonds_accepted": 0, "angle_from_the_leaving_atom": 120}, {"atoms": "Si2–F7", "group": "F", "length_ang": 1.696, "bond_order": 0.52, "charge": -0.64, "hydrogen_bonds_accepted": 0, "angle_from_the_leaving_atom": 96}]}], "net_reaction": {"about": "That bond's reaction with the neutral reagent, between separate molecules in the continuum with no explicit water, each at 1 mol/L but for water, which is pure. Against eight measured equilibria, ωB97M-V's net reactions are 28 kJ/mol (109%) too favourable for the four in which HF replaces a borate's OH, and 6 (47%) off on average for the rest. Against the NBS tables (Wagman et al., J. Phys. Chem. Ref. Data 11, Suppl. 2, 1982), ωB97M-V in SMD hydrates a lone HF 14 kJ/mol (43%) too weakly, and a water 4 kJ/mol (16%) too strongly, which by itself makes the side with HF too high.", "smiles": "F + O[Si](O)(F)C[SiH3] >> C[SiH3] + O[Si](O)(F)F", "free_energy_at_25_C_kJ_per_mol": {"ωB97M-V": -119.5, "PBE0-D3(BJ)": -113.0, "r²SCAN-D4": -127.0, "LC-ωPBE-D3(BJ)": -111.5, "CCSD(T)": -122.2, "ωB97M-V in C-PCM": -123.0}, "energy_without_thermal_terms_by_ωB97M-V_kJ_per_mol": -114.7}, "other_saddles_or_held_points": {"about": "These are the structures' own B3LYP-D4 energies, with no thermal terms, above the reactants' complex. None is on the paths above.", "list": [{"between": ["the reactants' complex", "intermediate 3"], "is_a_saddle": true, "energy_kJ_per_mol": 54.9, "changing_bonds_ang": ["Si–F 2.12", "O–H 1.37", "F–H 1.20", "F–H 1.03", "O–H 1.15"]}, {"between": ["the products' complex", "intermediate 3"], "is_a_saddle": true, "energy_kJ_per_mol": 158.6, "changing_bonds_ang": ["O–H 1.43", "Si–C 2.04", "C–H 1.32", "F–H 1.25", "O–H 1.46", "O–H 1.06", "O–H 1.05"]}]}, "starts_in_the_search": 7861, "doubts": ["Some of these results are doubtful; see the notes after them."], "series": ["Si–CH₂SiH₃, with OH or F on the centre, in which what changes is the number of F groups on the centre", "Si(OH)₂F–CH₂SiH₃ with each etchant"], "structures_ang": {"the separate cluster": ["O 1.239 -0.969 -1.337", "Si 0.697 -0.942 0.206", "O -0.572 -1.939 0.470", "F 1.916 -1.478 1.137", "C 0.239 0.766 0.675", "Si -1.131 1.597 -0.307", "H 1.563 -1.793 -1.733", "H -0.510 -2.887 0.274", "H -0.060 0.757 1.738", "H 1.142 1.397 0.601", "H -0.752 1.716 -1.737", "H -1.381 2.959 0.229", "H -2.391 0.817 -0.216"], "the reactants' complex": ["O -0.404 0.367 0.903", "Si -1.567 -0.394 0.036", "O -1.167 -0.624 -1.523", "F -2.851 0.604 0.074", "C -1.996 -2.004 0.803", "Si -0.711 -3.373 0.733", "F 3.242 0.717 -0.801", "F -0.172 1.359 -2.987", "O 2.189 -0.376 1.062", "O 1.384 2.509 -1.607", "O -0.026 3.019 0.682", "H -0.305 1.356 0.853", "H -0.814 0.111 -2.080", "H -2.909 -2.385 0.311", "H -2.252 -1.825 1.862", "H 0.572 -2.933 1.339", "H -1.194 -4.562 1.481", "H -0.449 -3.776 -0.672", "H 0.910 2.758 -0.775", "H -0.825 3.559 0.568", "H 1.220 -0.162 1.031", "H 2.246 -1.344 1.010", "H 2.802 0.220 -0.011", "H 0.528 1.872 -2.378", "H 0.458 3.427 1.419", "H 2.092 1.880 -1.332"], "saddle 1": ["O -0.113 1.254 1.275", "Si -1.486 0.769 0.453", "O -1.739 1.481 -1.009", "F -2.591 1.667 1.289", "C -2.095 -0.947 0.766", "Si -3.268 -1.625 -0.531", "F 1.453 -1.935 0.144", "F 0.096 -0.302 -0.817", "O 2.342 1.648 0.514", "O 3.465 -0.516 1.276", "O 1.869 1.298 -1.975", "H -0.284 1.843 2.028", "H 2.828 -1.156 0.884", "H -1.253 -1.649 0.862", "H -2.631 -0.939 1.730", "H -4.449 -0.736 -0.690", "H -3.756 -2.971 -0.133", "H -2.599 -1.747 -1.851", "H 0.842 -1.217 -0.275", "H -1.200 1.131 -1.733", "H 1.387 1.510 0.830", "H 2.279 1.578 -0.510", "H 4.317 -0.697 0.848", "H 2.862 0.814 0.830", "H 2.544 0.812 -2.473", "H 1.181 0.631 -1.731"], "intermediate 1": ["O 0.718 -1.201 -0.249", "Si 0.635 -0.137 1.086", "O -0.664 -0.311 2.157", "F 1.566 -1.271 2.010", "C 1.905 1.224 1.258", "Si 3.085 1.334 -0.188", "F -0.405 0.867 0.117", "F -3.196 -1.838 -0.697", "O -1.051 -1.428 -2.034", "O -3.133 -0.584 1.304", "O -1.083 1.097 -2.469", "H 1.226 -2.008 -0.077", "H -0.482 -0.906 2.899", "H 1.398 2.200 1.336", "H 2.509 1.079 2.169", "H 4.059 2.445 -0.007", "H 3.865 0.077 -0.345", "H 2.358 1.579 -1.461", "H -3.163 -1.249 0.219", "H -1.913 -1.622 -1.550", "H -0.311 -1.389 -1.303", "H -1.112 -0.456 -2.359", "H -2.187 -0.452 1.626", "H -3.496 0.304 1.153", "H -0.372 1.418 -3.046", "H -0.757 1.230 -1.550"], "saddle 2": ["O 1.169 0.273 -0.334", "Si -0.256 1.293 -0.173", "O -1.190 0.344 -1.430", "F -1.543 2.388 -0.061", "C -0.794 0.386 1.409", "Si -2.148 -0.881 1.229", "F 0.424 2.329 -1.322", "F 0.842 2.598 1.160", "O -0.359 -1.719 -2.622", "O 1.167 -2.434 -0.504", "O 2.648 1.190 1.670", "H 3.515 1.549 1.414", "H -0.824 -0.473 -1.962", "H -1.160 1.129 2.136", "H 0.065 -0.119 1.881", "H -1.740 -2.040 0.392", "H -2.532 -1.435 2.561", "H -3.385 -0.305 0.635", "H 1.682 0.474 -1.132", "H 0.600 -2.837 0.171", "H -1.897 0.786 -1.926", "H 0.223 -2.123 -1.924", "H 2.357 0.590 0.928", "H 1.172 -1.465 -0.294", "H 1.738 2.038 1.474", "H 0.225 -1.531 -3.374"], "intermediate 2": ["O 0.990 1.172 1.374", "Si -0.811 0.610 0.716", "O 0.170 -0.533 -0.462", "F -1.422 1.659 1.884", "C -2.475 0.047 -0.005", "Si -3.214 -1.502 0.712", "F -0.537 1.853 -0.396", "F -0.595 -0.628 1.858", "O 2.223 -1.890 0.513", "O 2.813 1.605 -0.476", "O 1.347 0.594 -2.613", "H 2.382 1.325 -1.315", "H 0.924 -1.059 -0.060", "H -3.210 0.860 0.122", "H -2.372 -0.108 -1.093", "H -2.337 -2.690 0.523", "H -3.498 -1.375 2.168", "H -4.516 -1.839 0.063", "H 1.379 0.532 1.992", "H 1.757 -0.014 -3.249", "H 0.527 -0.113 -1.289", "H 2.917 -1.260 0.767", "H 1.690 1.360 0.673", "H 3.020 2.545 -0.593", "H 0.832 1.219 -3.147", "H 2.018 -2.371 1.331"], "saddle 3": ["O -0.285 0.181 -0.691", "Si -0.009 -0.683 0.856", "O 0.302 -1.382 2.512", "F 0.031 -2.195 0.110", "C -0.016 1.112 2.087", "Si -0.223 2.550 0.906", "F -1.666 -0.758 1.072", "F 1.629 -0.453 0.652", "O 1.716 -2.650 -2.051", "O 1.453 0.008 -2.557", "O -2.575 0.206 -1.902", "H -1.202 0.165 -1.124", "H -0.465 -1.832 2.905", "H -0.861 1.263 2.786", "H 0.912 1.401 2.618", "H -0.212 3.800 1.719", "H 0.891 2.660 -0.065", "H -1.522 2.519 0.191", "H 0.438 0.161 -1.420", "H 1.686 -0.952 -2.463", "H 0.158 -0.137 2.597", "H 2.586 -2.956 -1.751", "H -2.985 -0.673 -1.943", "H 2.269 0.496 -2.364", "H -3.221 0.759 -1.435", "H 1.169 -2.608 -1.241"], "the products' complex": ["O -0.525 2.167 -0.935", "Si 0.929 2.334 -0.115", "O 1.675 1.089 0.727", "F 0.105 2.835 1.299", "C -1.727 -0.685 1.014", "Si -0.629 -1.385 2.353", "F 1.740 1.839 -1.510", "F 1.689 3.786 -0.174", "O 2.149 -1.272 -0.429", "O -0.815 0.234 -2.765", "O 0.149 -1.861 -1.799", "H 0.986 -1.610 -1.196", "H 1.998 -0.399 0.030", "H -2.364 0.120 1.414", "H -2.380 -1.471 0.600", "H 0.246 -0.330 2.934", "H -1.435 -1.960 3.463", "H 0.249 -2.461 1.822", "H -1.312 2.343 -0.398", "H -0.280 -0.976 -2.192", "H 1.426 1.027 1.662", "H -1.761 0.136 -2.957", "H -1.122 -0.271 0.194", "H -0.745 0.973 -2.099", "H -0.515 -2.278 -1.222", "H 2.270 -1.924 0.279"], "saddle 4": ["O 1.945 -0.396 -1.140", "Si 1.686 0.470 0.277", "O 2.865 0.474 1.449", "F 1.003 -0.950 0.945", "C 0.075 1.478 0.884", "Si -1.736 2.098 0.937", "F 2.255 1.898 -0.473", "F -0.807 0.855 -1.447", "O -1.576 -1.540 -1.425", "O -1.516 -1.967 1.107", "O 0.657 -2.556 -2.080", "H -0.626 -1.573 1.231", "H -0.320 1.099 -0.350", "H 0.576 2.443 1.058", "H 0.007 0.914 1.828", "H -1.976 3.113 -0.110", "H -2.675 0.964 0.805", "H -1.902 2.722 2.271", "H 2.302 0.134 -1.867", "H 1.214 -1.821 -1.706", "H 3.486 1.214 1.385", "H -1.326 -0.554 -1.480", "H -2.123 -1.402 1.611", "H -1.660 -1.733 -0.421", "H 0.884 -3.348 -1.568", "H -0.715 -2.038 -1.723"], "intermediate 3": ["O 0.498 -0.612 -1.670", "Si 0.382 -1.422 -0.209", "O -0.487 0.147 0.483", "F -1.058 -2.143 0.109", "C 1.658 -1.277 1.133", "Si 1.188 -2.099 2.750", "F 0.989 -2.867 -0.857", "F 0.029 3.397 -1.925", "O -2.905 0.798 -0.552", "O -1.088 1.384 -2.546", "O 0.872 2.390 0.460", "H 0.898 -1.135 -2.382", "H -1.397 0.356 0.144", "H 2.596 -1.744 0.790", "H 1.871 -0.219 1.358", "H 0.914 -3.546 2.551", "H 2.290 -1.974 3.740", "H -0.027 -1.477 3.336", "H -3.405 1.484 -0.080", "H 0.660 2.835 -0.391", "H -0.476 0.646 -2.282", "H -3.536 0.074 -0.700", "H -1.858 1.268 -1.941", "H -0.476 2.521 -2.214", "H 0.043 1.006 0.471", "H 1.825 2.210 0.424"]}, "notes_on_the_results": {"doubts": ["The structures' own method gives a barrier 36 kJ/mol higher, so ωB97M-V's own saddle may lie elsewhere."]}, "run_times": ["search by a learned potential (OrbMol-v2) plus a model of solvation (26 atoms): 738 s on 32 vCPUs (AMD EPYC).", "convergence of saddles, with the descents to their ends, by B3LYP-D4 in C-PCM water, in PySCF, 6 runs (26 atoms): 574 to 1,208 s each on 8 vCPUs (AMD EPYC, Intel Xeon).", "relaxation of the lowest candidates by B3LYP-D4 in C-PCM water, in PySCF, 6 runs (26 atoms): 185 to 726 s each on 8 vCPUs (AMD EPYC, Intel Xeon).", "vibrations by B3LYP-D4 in C-PCM water, in PySCF, 9 runs (26 atoms): 618 to 1,102 s each on 16 vCPUs (AMD EPYC).", "def2-TZVPD single points in PySCF, in four functionals in SMD water, and in ωB97M-V also in C-PCM and a vacuum, 16 runs (2 to 26 atoms): 11 to 1,686 s each on 4 vCPUs (AMD EPYC, Intel Xeon).", "search by a learned potential (OrbMol-v2) plus a model of solvation, 2 runs (13 atoms): 39 to 159 s each on 16 vCPUs (AMD EPYC).", "relaxation of the lowest candidates by B3LYP-D4 in C-PCM water, in PySCF, 5 runs (2 to 13 atoms): 12 to 165 s each on 4 vCPUs (AMD EPYC, Intel Xeon).", "vibrations by B3LYP-D4 in C-PCM water, in PySCF, 5 runs (2 to 13 atoms): 7 to 311 s each on 4 vCPUs (AMD EPYC, Intel Xeon).", "search by a learned potential (OrbMol-v2) plus a model of solvation, 3 runs (2 to 8 atoms): 11 to 118 s each on 4 vCPUs (AMD EPYC, Intel Xeon)."]}